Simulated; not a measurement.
{"material": "amorphous AlErO₃ on monolayer MoTe₂", "family": "amorphous insulators on monolayer channels", "design": {"channel": "MoTe2", "host": "Al", "guest": "Er", "share": 0.5, "nitrogen": 0}, "what": "band alignment of amorphous AlErO₃ and monolayer MoTe₂, as the mean of 15 stacks", "method": "A stack is periodic, with one perfect trigonal prismatic sheet of 12 formula units between the two faces of a film of the insulator. The film was melted and quenched alone by the learned potential PET-MAD, with every mass set to 25 u, and four hydrogens on each face, which extra anions balance (two H₂O in an oxide). Restraints kept it within 21 Å, the anions apart, and each hydrogen on an anion near its face. That potential, with D3's dispersion, laid the sheet on the film and set the stack's height. Then r²SCAN+rVV10 relaxed its atoms for up to about eight steps at Γ, and r²SCAN at one other k-point lined up the sheet and the film's middle by the potentials at their atoms. The insulator's edges are medians over 6 cells of the glass alone, which PET-MAD quenched and r²SCAN relaxed. They are from PBE0 with 1/ε∞ of exact exchange, in one snapshot of PET-MAD's zero-point and 300 K vibrations. The sheet is cut from the 2H crystal, as r²SCAN+rVV10 relaxes that. Its edges are the free sheet's in HSE06, each moved as spin–orbit coupling moves r²SCAN's. The code is our DFT code, but for the crystal, the spin–orbit shifts and the glass's ε∞, which are VASP's. The optical permittivity is from r²SCAN in VASP.", "check_against_measurements": {"summary": "This method failed its check, against 20 barriers for holes by photoemission on MoS₂ and WS₂ of one or more layers. A change of insulator was 1.31 eV off (root mean square), where 0.5 was allowed and predicting no change gives 1.28. The values were 1.0 eV off, and the worst, one each of TiO₂ and ZnO, 2.5 eV. Three changes of channel on silica were 0.95 eV off, against 0.57. Six conduction edges by internal photoemission were from 0.4 eV too low to 1.4 eV too high. These figures are from before hydrogen was tethered to the anions in the melt. The channel's gap, which the barrier for electrons subtracts, is unchecked, as are the density, the permittivity and the bonds.", "properties": {}}, "known_limit": "Where our DFT code holds a lanthanide's 4f shell in the core, it uses pslibrary's PAW files with an added f projector. That projector was set by agreement with VASP, so a repeat in VASP isn't wholly independent.", "caveats": ["The barriers rest on the dipoles of the film's faces, which the potential and the assumed amount of hydrogen set, and the standard errors leave that out. The potential feels no long-range field, and nothing keeps a film unpolarised. So a stack's barriers are for the film's middle, between faces whose own can differ by 2 eV. An insulator that is grown on a sheet may meet it quite differently, and its screening of the sheet's gap isn't included.", "A stack has a gap if r²SCAN gives it over 0.3 eV at its one k-point. The others are averaged in, and the mean is unsound if they are the majority.", "The learned potential treated Er as Y. DFT has Er with its 4f shell in the core, so the edges leave out any 4f levels.", "By our own rule, a cell is partly crystallised if its cations' strongest Bragg peak is over half a perfect crystal's. Glassy ones have 0.15 to 0.4 of it, and some lie between.", "The hybrid's gaps of these glasses can miss those of real films by about 2 eV either way. Silica's is 9.9 eV against a measured 8.9 (Afanas'ev and Stesmans, 2000).", "The quick quench leaves defects in some films, such as molecules of water, or silicon with under four anions."], "percent_of_stacks_with_a_gap": 100.0, "channel_gap_ev": 1.373, "values": {"electron_barrier_ev": 2.323, "hole_barrier_ev": 2.687, "insulator_gap_ev": 6.383, "density_g_cm3": 6.207, "optical_permittivity": 3.231}, "standard_errors_of_sampling": {"electron_barrier_ev": 0.114, "hole_barrier_ev": 0.135, "insulator_gap_ev": 0.127, "density_g_cm3": 0.054, "optical_permittivity": 0.023}, "standard_deviation_between_stacks_ev": 0.395, "with_the_glass_edges_from": {"r2scan": {"electron_barrier_ev": 1.65, "hole_barrier_ev": 1.305}, "hse06": {"electron_barrier_ev": 1.935, "hole_barrier_ev": 2.037}, "dielectric_dependent_pbe0_at_rest": {"electron_barrier_ev": 2.461, "hole_barrier_ev": 2.832}}, "partly_crystallised_but_counted_with_the_rest": {"stacks": "0 of 15", "cells_of_the_glass": "0 of 6"}, "estimate_for_four_sheets": {"how": "No such stack was calculated. Four free sheets' edges are placed by the potentials at their outermost sheet's atoms, in the monolayer's line-up. They are from a 6×6 k-mesh, which can widen the gap by about 0.1 eV.", "electron_barrier_ev": 2.343, "hole_barrier_ev": 2.68, "channel_gap_ev": 1.36}, "definitions": "The barrier for holes is the channel's valence edge less the insulator's, and that for electrons is the insulator's conduction edge less the channel's. By our own rule, the glass's valence edge passes over one filled level for every 20 anions, which in oxides usually puts it 0.2 to 0.7 eV under the highest, and with nitrogen can put it further. Its conduction edge passes over up to as many empty levels that are spread over fewer than ten atoms.", "run_times": ["r²SCAN and HSE06 on the channel in our DFT code, 2 runs (3 to 12 atoms): 17 to 235 s each on 16 vCPUs (AMD EPYC, Intel Xeon).", "melt, quench and vibrations of the glass with PET-MAD, 6 runs (110 atoms): 2,322 to 3,211 s each on 4 vCPUs (AMD EPYC).", "r²SCAN relaxation of the glass in our DFT code, 6 runs (110 atoms): 105 to 1,560 s each on 16 vCPUs (AMD EPYC, Intel Xeon).", "levels of the glass in our DFT code, once with HSE06 and twice with dielectric-dependent PBE0, 6 runs (110 atoms): 203 to 401 s each on 16 vCPUs (AMD EPYC, Intel Xeon).", "melt and quench of the film with PET-MAD, 16 runs (162 atoms): 2,057 to 3,717 s each on 4 vCPUs (AMD EPYC).", "relaxation of the sheet on the film with PET-MAD and D3, 16 runs (198 atoms): 492 to 860 s each on 4 vCPUs (AMD EPYC, Intel Xeon).", "r²SCAN+rVV10 relaxation of the stack in our DFT code, 15 runs (198 atoms): 114 to 372 s each on 16 vCPUs (AMD EPYC, Intel Xeon).", "r²SCAN+rVV10 relaxation of the stack in our DFT code, with no result as it stopped with an error, 2 runs: 229 to 234 s each on 16 vCPUs (AMD EPYC)."]}